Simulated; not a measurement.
{"formula": "Mo", "space_group": "Im-3m", "property": "dilute substitutional solute", "of": {"solute": "Pd"}, "method": {"name": "r²SCAN supercell, relaxed in a fixed cell and corrected for its strain", "program": "dft", "known_error": "In pure non-magnetic metals, plain r²SCAN missed 22 measured heats of solution by 0.13 eV on average and up to 0.5, 32 changes of volume by 0.6 Å³ and up to 3.8, with transition metals' the worst, and 18 bindings with a vacancy by 0.07 eV and up to 0.2, and all three heats at saturation were 0.3 to 0.7 eV too high."}, "notes": ["One atom of Pd took the place of one of Mo in a supercell of 54 atoms that repeats every 9.5 Å, and the atoms were relaxed in the fixed cell.", "No site between the atoms was calculated. Each relaxation kept its starting symmetry, so a lower form with less would have been missed. Zero-point motion and the entropy of vibrations are left out."], "structure": {"cell": {"a": 3.151}, "sites": [["Mo", "2a", 0, 0, 0]], "relaxed_in": "r²SCAN", "starting_structure": "a measured one from the Crystallography Open Database"}, "values": {"replaces": "Mo", "heat_of_solution_from_its_element_eV": 0.94, "heat_of_solution_at_saturation_eV": 1.06, "change_of_volume_Å3_per_solute_atom": -0.6, "strongest_binding_with_a_neighbouring_vacancy_eV": 0.48}, "ground_state": {"method": "r²SCAN", "program": "dft", "energy_above_hull_meV_per_atom": 0, "magnetic_order": "none"}, "notes_on_the_results": {"notes": ["Its heat of solution is 0.94 eV, counted from fcc Pd (space group Fm-3m, ferromagnetic in r²SCAN, unlike the real metal; the moments lower it by about 10 meV per atom). At saturation the heat is 1.06 eV, with a chemical potential, counted from the element at 0 K, of −0.12 eV for Pd, in equilibrium with solid MoPd₂ from the Materials Project. The higher that is, the less dissolves.", "Relaxing moves the nearest atoms: 14 Mo by 0.01 Å outwards on average. By the cell's stress and the host's bulk modulus, each atom of Pd would shrink the crystal by 0.6 Å³, or 4% of a mean atom's volume. The Pd has next to no moment.", "Its binding energy with a vacancy of Mo at 2.73 Å is 0.48 eV, so they attract. There the Pd moves 0.14 Å towards the empty site. With other neighbours it is −0.02 eV for Mo at 3.15 Å. Each is counted from the solute and the vacancy in cells of their own, with every cell corrected for its strain."]}, "run_times": {"this_property": ["Choice of a supercell: 3 s on 16 vCPUs (Intel Xeon).", "r²SCAN single point, 3 runs (1 atom, 24×24×24 k-mesh): 4 to 5 s each on 4 vCPUs (AMD EPYC), summing to 14 s.", "r²SCAN single point, 10 runs: from 22 s (54 atoms, 3×3×3 k-mesh, spin-polarised) to 3.4 min (53 atoms, 256 k-points) on 16 vCPUs (AMD EPYC), summing to 12 min.", "r²SCAN relaxation in a fixed cell, 8 runs (3×3×3 k-mesh): from 13 s to 52 s (both of those: 53 atoms, 5 steps) on 16 vCPUs (AMD EPYC), summing to 3.8 min.", "Together these used 4.4 vCPU-hours.", "Its runs, timed or not, include those on the perfect crystal, but not any shared ones behind its elements' energies and its competing phases."]}}